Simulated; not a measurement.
{"formula": "CoIn2Te4", "space_group": "I-42m", "property": "Bader charges", "method": {"name": "r²SCAN+rVV10, with Bader's analysis of the density", "program": "our DFT code", "known_error": "In our tests on over 100 crystals, our DFT code's and VASP's mean charges of an element differed by 0.01 e in the median, and by about 0.3 e at most, in perchlorates, where our DFT code's match a calculation with all the electrons."}, "notes": ["A Bader charge is not an oxidation state: in a salt it's usually smaller, and in an alloy it also counts how the atoms share the space.", "Our own script averages the atoms' charges, and gives any maximum of the density on a bond between two like atoms of a non-metal or metalloid to those atoms.", "The values leave out spin–orbit coupling.", "The remaining notes are on the crystal's structure and ground state.", "Without a U, the gap in r²SCAN+rVV10 of a compound with moments on an open d shell can be several times too narrow.", "r²SCAN+rVV10 can choose the wrong magnetic order, or give one to a crystal that really has none.", "r²SCAN puts the magnetic metals Cr, Fe and Co too low in energy beside many of their compounds, so this crystal's energy above the hull may be too high."], "structure": {"cell": {"a": 6.189, "c": 12.114}, "sites": [["Co", "2a", 0, 0, 0], ["In", "4d", 0, 0.5, 0.25], ["Te", "8i", 0.2417, 0.2417, 0.3949]], "relaxed_in": "r²SCAN+rVV10", "starting_structure": "a calculated one from the Alexandria database"}, "values": {"mean_charges_e": {"Co": 0.55, "In": 0.8, "Te": -0.54}, "mean_basin_volumes_Å3": {"Co": 16.6, "In": 24.4, "Te": 41.6}}, "ground_state": {"method": "r²SCAN+rVV10", "program": "our DFT code", "energy_above_hull_meV_per_atom": 43, "magnetic_order": "antiferromagnetic"}, "run_times": {"this_property": ["Our DFT code, r²SCAN+rVV10 single point with Bader charges (14 atoms, 108 k-points, spin-polarised): 1.7 min on 16 vCPUs (AMD EPYC)."]}}